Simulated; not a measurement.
{"formula": "La2Pd3AgZn4", "space_group": "P-4m2", "property": "orbital make-up of the electronic states", "method": {"name": "r²SCAN, with Löwdin's projections of the states", "program": "our DFT code", "known_error": "In our tests on 61 crystals, our DFT code and VASP agreed within 0.05 eV on a centre and 1 point on a share nine times in ten, but another choice of orbitals often changes a share by 10 to 60% of itself, and typically moves a centre by 0.1 eV, or by 0.3 for an early metal's d and 0.7 for a metal's p."}, "notes": ["Our DFT code projects the states on free atoms' orbitals, made orthogonal by Löwdin's method, and our own script averages over energy, so counts and shares are approximate.", "A shell's centre is the mean energy of the middle 80% of its filled states, over all its element's atoms, and its marks are the means around their 10% and 90% points. Its count includes its share of the bonds, so a formally empty shell has one too.", "In our tests against measurement (in arXiv:1505.05245 and arXiv:2007.11150), r²SCAN put the d states of Zn and Cd 1.6 to 3.2 eV too high.", "Energies are from the Fermi level, and states are counted down to −12 eV, or −17 for La 5d and Zn 3d. A shell may have gaps between its marks, so its centre is a mean and needn't be a level. Weight in a distant band can pull a mark far out, and the centre too.", "Densities of states are of both spins, and are converged to about 5%, except beside narrow peaks and in dips. Those at the Fermi level are averaged over about 0.1 eV, so beside a steep edge they take in its tail.", "The d shell of La is wide enough to take in part of the neighbours' states, so its weight in the filled states and at the Fermi level can be too high.", "The f shell of La is empty in the free atom, so its count is mixed in from other states, and its weight in the filled states and at the Fermi level depends much on the projection."], "caution": "Some of these results are doubtful; see the notes after them.", "structure": {"cell": {"a": 4.269, "c": 10.786}, "sites": [["La", "2g", 0, 0.5, 0.2544], ["Pd", "1a", 0, 0, 0], ["Pd", "2g", 0, 0.5, 0.6319], ["Ag", "1b", 0.5, 0.5, 0], ["Zn", "1c", 0.5, 0.5, 0.5], ["Zn", "1d", 0, 0, 0.5], ["Zn", "2g", 0, 0.5, 0.8668]], "relaxed_in": "r²SCAN", "starting_structure": "a calculated one from the Alexandria database"}, "values": {"filled_shells": {"La 5d": {"electrons_per_atom": 2.3, "centre_eV": -2.33, "lower_mark_eV": -5.8, "upper_mark_eV": -0.2}, "La 4f": {"electrons_per_atom": 0.2, "centre_eV": -1.86, "lower_mark_eV": -4.9, "upper_mark_eV": -0.2}, "Pd 4d": {"electrons_per_atom": 9.5, "centre_eV": -3.21, "lower_mark_eV": -4.7, "upper_mark_eV": -2.3}, "Ag 4d": {"electrons_per_atom": 9.8, "centre_eV": -5.26, "lower_mark_eV": -6.5, "upper_mark_eV": -4.0}, "Zn 3d": {"electrons_per_atom": 10.0, "centre_eV": -7.41, "lower_mark_eV": -7.6, "upper_mark_eV": -7.0}}, "states_at_the_fermi_level_per_eV_per_atom": 0.51, "mean_states_per_eV_per_atom_in_ranges_from_the_fermi_level": {"−1.5 to 0 eV": 0.38, "−0.3 to 0 eV": 0.51, "0 to 0.3 eV": 0.58, "0 to 1.5 eV": 0.67}, "shares_at_the_fermi_level_percent": {"La 5d": 39, "Pd 4d": 10, "La 4f": 5, "Ag 4d": 1, "Zn 3d": 1, "the rest": 44}, "states_at_the_fermi_level_per_eV_per_atom_of_its_element": {"La 5d": 0.99, "La 4f": 0.11, "Pd 4d": 0.17, "Ag 4d": 0.059, "Zn 3d": 0.008}}, "ground_state": {"method": "r²SCAN", "program": "our DFT code", "energy_above_hull_meV_per_atom": 42, "magnetic_order": "none"}, "notes_on_the_results": {"notes": ["Within 1.5 eV of the Fermi level the density of states, per eV and atom and averaged over about 0.1 eV, is highest (0.86) at +0.60 eV. Within 1.5 eV of the Fermi level it is lowest (0.26) at −1.25 eV.", "The rest of the states lies in shells that aren't named, such as most elements' outer s, or in no orbital, as between the atoms. At the Fermi level it is so large that the named shells are a poor description. Most metals' empty p shells aren't projected on, so their neighbours' counts and shares take in part of that weight."]}, "run_times": {"this_property": ["Our DFT code, r²SCAN single point with density of states (10 atoms, 256 k-points, 1,350-point k-mesh for the density of states): 29 s on 16 vCPUs (AMD EPYC)."]}}